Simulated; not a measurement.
{"formula": "C18H13Cl2N3OS", "space_group": "P-1", "property": "relaxed structure and formation energy", "method": {"name": "r²SCAN+rVV10", "program": "dft", "known_error": "On molecular and organic crystals with hydrogen in our tests, none with a Hubbard U, it put 14 formation energies 0.1 eV per atom below their measured enthalpies, and made volumes 5% too small, on average. Its competing phases and elements may have used any of our builds. Put on one zero, their energies agreed within 0.13 meV per atom in nine of ten, but about one magnetic run in fifty ended in another state."}, "notes": ["The hull is built from a list of measured and predicted phases of these elements, in the same method. Most of those were relaxed by a learned potential and then loosely by DFT, which in a few left the potential's cell as it was.", "The formation energy leaves out zero-point energy, which matters with so much hydrogen.", "The cohesive energy is relative to free atoms, and not to free molecules.", "An organic compound can lie far above the hull and still keep, since its bonds change only over high barriers.", "The groups are judged by their atoms' distances, and leave out bonds to metals.", "A label such as C1 counts that element's sites, in the structure's order.", "The formation energy is relative to graphite, H₂ molecules, O₂ molecules, N₂ molecules, orthorhombic S₈ and Cl₂ molecules.", "Our list of phases has no other structure of this formula, so none was compared.", "In a crystal of molecules, the gap in r²SCAN+rVV10 was typically 35 to 45% narrower than by G₀W₀ in our tests."], "structure": {"cell": {"a": 8.199, "b": 8.064, "c": 14.302, "alpha": 98.93, "beta": 92.07, "gamma": 120.77}, "sites": [["C", "2i", 0.0027, 0.1493, 0.3936], ["C", "2i", 0.0128, 0.7637, 0.1882], ["C", "2i", 0.0615, 0.8026, 0.7637], ["C", "2i", 0.1041, 0.3731, 0.6458], ["C", "2i", 0.082, 0.6848, 0.336], ["C", "2i", 0.1195, 0.8515, 0.6761], ["C", "2i", 0.1211, 0.2424, 0.2185], ["C", "2i", 0.1252, 0.7299, 0.9093], ["C", "2i", 0.1377, 0.754, 0.252], ["C", "2i", 0.1729, 0.2938, 0.7932], ["C", "2i", 0.1858, 0.1995, 0.3751], ["C", "2i", 0.2285, 0.361, 0.7085], ["C", "2i", 0.2185, 0.6771, 0.4051], ["C", "2i", 0.2451, 0.2436, 0.288], ["C", "2i", 0.2853, 0.7269, 0.9598], ["C", "2i", 0.3061, 0.2858, 0.8598], ["C", "2i", 0.4154, 0.2398, 0.9844], ["C", "2i", 0.4915, 0.3362, 0.8476], ["H", "2i", -0.0011, 0.5802, 0.8908], ["H", "2i", 0.0455, 0.8891, 0.5392], ["H", "2i", 0.0586, 0.8165, 0.1231], ["H", "2i", 0.0881, 0.8242, 0.9558], ["H", "2i", 0.153, 0.4288, 0.5815], ["H", "2i", 0.1663, 0.273, 0.1497], ["H", "2i", 0.145, 0.5946, 0.4593], ["H", "2i", 0.2822, 0.8029, 0.2364], ["H", "2i", 0.3298, 0.8253, 0.4423], ["H", "2i", 0.2905, 0.6079, 0.3691], ["H", "2i", 0.3704, 0.4035, 0.6906], ["H", "2i", 0.3862, 0.2757, 0.2739], ["H", "2i", 0.423, 0.6136, 0.2087], ["O", "2i", 0.1909, 0.8051, 0.8262], ["N", "2i", 0.2597, 0.226, 0.9462], ["N", "2i", 0.273, 0.6733, 0.0413], ["N", "2i", 0.4411, 0.6939, 0.072], ["S", "2i", 0.4972, 0.1967, 0.086], ["Cl", "2i", 0.3424, 0.2064, 0.4629], ["Cl", "2i", 0.3484, 0.9146, 0.6556]], "relaxed_in": "r²SCAN+rVV10", "before_relaxation": {"source": "a measured one from the Crystallography Open Database", "space_group": "P-1", "cell": {"a": 8.302, "b": 8.305, "c": 14.437, "alpha": 97.18, "beta": 92.64, "gamma": 119}, "sites": [["C", "2i", 0.0038, 0.1475, 0.389], ["C", "2i", 0.0166, 0.771, 0.1864], ["C", "2i", 0.0593, 0.802, 0.7666], ["C", "2i", 0.0888, 0.3737, 0.652], ["C", "2i", 0.0936, 0.6901, 0.3307], ["C", "2i", 0.1151, 0.851, 0.6799], ["C", "2i", 0.1203, 0.2435, 0.2173], ["C", "2i", 0.1268, 0.7235, 0.9098], ["C", "2i", 0.1426, 0.7638, 0.2489], ["C", "2i", 0.1654, 0.2937, 0.797], ["C", "2i", 0.1826, 0.1947, 0.3716], ["C", "2i", 0.2154, 0.3653, 0.7144], ["C", "2i", 0.2309, 0.682, 0.3983], ["C", "2i", 0.2393, 0.2412, 0.2863], ["C", "2i", 0.2883, 0.7255, 0.9602], ["C", "2i", 0.3022, 0.2883, 0.8625], ["C", "2i", 0.4136, 0.2395, 0.9848], ["C", "2i", 0.4817, 0.339, 0.8503], ["H", "2i", 0.0252, 0.5964, 0.892], ["H", "2i", 0.0354, 0.8847, 0.5534], ["H", "2i", 0.0549, 0.8204, 0.1319], ["H", "2i", 0.0844, 0.7946, 0.9497], ["H", "2i", 0.1268, 0.4231, 0.5975], ["H", "2i", 0.1604, 0.2756, 0.1598], ["H", "2i", 0.1661, 0.5869, 0.4355], ["H", "2i", 0.2644, 0.8099, 0.2358], ["H", "2i", 0.3019, 0.8006, 0.4389], ["H", "2i", 0.3126, 0.6532, 0.364], ["H", "2i", 0.3365, 0.4085, 0.7007], ["H", "2i", 0.3592, 0.2714, 0.2748], ["H", "2i", 0.4573, 0.6154, 0.2009], ["O", "2i", 0.1883, 0.8049, 0.829], ["N", "2i", 0.2598, 0.2259, 0.9484], ["N", "2i", 0.2783, 0.6707, 0.0402], ["N", "2i", 0.4469, 0.6916, 0.0704], ["S", "2i", 0.499, 0.1951, 0.0854], ["Cl", "2i", 0.3355, 0.1981, 0.4589], ["Cl", "2i", 0.339, 0.9097, 0.6594]]}}, "values": {"formation_energy_eV_per_atom": -0.02, "energy_above_hull_meV_per_atom": 333, "cohesive_energy_eV_per_atom": 5.07, "band_gap_eV": 2.92, "gap_is_direct": true, "least_direct_gap_eV": 2.92, "density_g_per_cm3": 1.63, "volume_Å3_per_atom": 10.46, "magnetic_order": "none", "covalent_groups_of_non_metals_per_formula_unit": {"C18H13Cl2N3OS": 1}, "dimensions_of_bonding": 0, "is_polar": false, "nearest_neighbours_Å": {"C–H": 1.07, "C–N": 1.29, "C–O": 1.35, "N–N": 1.35, "C–C": 1.38, "C–Cl": 1.72, "C–S": 1.73}, "neighbours": {"C1, C2, C4, C7, C9, C12 and C14": "1 H at 1.08 to 1.09 Å and 2 C at 1.38 to 1.40 Å (C–C–C 119 to 121°)", "C3": "1 O at 1.35 Å and 2 C at 1.39 and 1.40 Å", "C5 and C10": "3 C at 1.40 to 1.50 Å", "C6 and C11": "2 C at 1.38 to 1.40 Å (121° apart) and 1 Cl at 1.72 to 1.74 Å", "C8": "2 H at 1.10 Å (109° apart), 1 O at 1.42 Å and 1 C at 1.49 Å (O–C–C 106°)", "C13": "3 H at 1.09 Å and 1 C at 1.50 Å", "C15": "1 N at 1.29 Å, 1 C at 1.49 Å (N–C–C 122°) and 1 S at 1.75 Å", "C16": "2 C at 1.38 and 1.46 Å and 1 N at 1.39 Å", "C17": "2 N at 1.31 and 1.37 Å (112° apart) and 1 S at 1.73 Å", "C18": "1 H at 1.07 Å, 1 N at 1.37 Å and 1 C at 1.38 Å (N–C–C 105°)", "H1, H2, H3, H4, H5, H6, H7, H8, H9, H10, H11, H12 and H13": "1 C at 1.07 to 1.10 Å", "O": "2 C at 1.35 and 1.42 Å (117° apart)", "N1": "2 C at 1.31 and 1.39 Å (104° apart)", "N2": "1 C at 1.29 Å and 1 N at 1.35 Å (C–N–N 109°)", "N3": "1 N at 1.35 Å and 2 C at 1.37 Å", "S": "2 C at 1.73 and 1.75 Å (88° apart)", "Cl1 and Cl2": "1 C at 1.72 to 1.74 Å"}, "lowest_mixture_of_other_formulas": [{"formula": "C", "share_of_atoms": 0.469}, {"formula": "NH4Cl", "space_group": "P-43m", "share_of_atoms": 0.316, "formation_energy_eV_per_atom": -0.706, "structure_is_from": "the Materials Project"}, {"formula": "(NH4)2CO3·H2O", "space_group": "Pnma", "share_of_atoms": 0.075, "formation_energy_eV_per_atom": -0.855, "structure_is_from": "OQMD"}, {"formula": "(NH4)2S5", "space_group": "P2_1/c", "share_of_atoms": 0.066, "formation_energy_eV_per_atom": -0.3, "structure_is_from": "the Materials Project"}, {"formula": "(NH4)2S", "space_group": "Fm-3m", "share_of_atoms": 0.048, "formation_energy_eV_per_atom": -0.377, "structure_is_from": "OQMD"}, {"formula": "H2O", "space_group": "R-3", "share_of_atoms": 0.026, "formation_energy_eV_per_atom": -1.067, "structure_is_from": "the Materials Project"}], "energy_above_that_mixture_meV_per_atom": 333}, "measured": ["Measured at 295 K: a = 8.302 Å, b = 8.305 Å, c = 14.437 Å, α = 97.18°, β = 92.64° and γ = 119.00° (Abdel-Wahab et al., Acta Crystallographica E, 2013; COD 2237496). The relaxed volume is 7.2% smaller. In the measured cell, the relaxed fractional coordinates put every atom but H within 0.16 Å of its measured place, and every H within 0.41 Å. A measured place of H is often rough, above all where it was found with X-rays, which hardly see H and put it too near the atom that it is bonded to."], "notes_on_the_results": {"notes": ["DFT reaches this structure both by itself and after a learned potential has taken the relaxation's first steps. No distortion of lower symmetry was looked for, except any that an order of spins or orbitals brings, so the crystal may be unstable against one.", "Its volume ends 7% smaller than in the measured structure from which it began. The calculation leaves out thermal and zero-point expansion.", "The strongest bonds, judged by their lengths, form separate C₁₈H₁₃ON₃SCl₂ groups, and the shortest contact between those is H–H at 2.27 Å. Between atoms other than H it is C–N at 3.31 Å.", "No moments survive from a start with parallel spins.", "The band gap is direct, at the zone-boundary point k = (0.5, 0, −0.5). The valence bands are as high at a point near k = (0.13, 0, 0.11), to within 0.01 eV. Here k is in the reciprocal axes of the conventional cell."]}, "run_times": {"relaxation_and_ground_state": ["The learned potential PET-MAD, first guess at the structure, which DFT may not use (76 atoms): 64 s on 4 vCPUs (AMD EPYC).", "r²SCAN+rVV10 single point, 2 runs (76 atoms, 18 k-points, spin-polarised): 15 to 19 s each on 16 vCPUs (AMD EPYC).", "r²SCAN+rVV10 relaxation, 5 runs (76 atoms): from 15 s (18 k-points, 2 steps) to 65 s (18 k-points, 17 steps) on 16 vCPUs, summing to 3.6 min.", "r²SCAN+rVV10 single point with band energies, 3 runs (76 atoms, 18 k-points): from 10 s (bands at 15 k-points) to 44 s (bands at 95 k-points) on 16 vCPUs (AMD EPYC), summing to 82 s.", "Together these used 93 vCPU-minutes."]}}